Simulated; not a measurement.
{"material": "amorphous La₀.₅Mg₀.₅O₀.₉₁N₀.₂₃ on GaN", "family": "amorphous insulators on GaN and silicon carbide", "design": {"channel": "GaN", "host": "La", "guest": "Mg", "share": 0.5, "nitrogen": 0.2}, "what": "one periodic stack of amorphous La₀.₅Mg₀.₅O₀.₉₁N₀.₂₃ and GaN(0001), with two interfaces", "formula": "Ga120La26Mg26H18N134O53", "method": "Quenched from the melt with the learned potential PET-MAD, and partly relaxed in r²SCAN with the channel's inner planes held. The barriers use this stack's line-up, HSE06 edges for the channel, and dielectric-dependent PBE0 edges for the vibrating glass. The channel is two mirrored halves, whose backs are capped with hydrogen and face each other across a gap.", "check_against_measurements": {"summary": "Barriers for holes were compared with 18 photoemission values from three groups, mostly of simple oxides on GaN. A change of insulator within one group's values was 0.63 eV off, against 1.03 eV for predicting no change, but among the metal oxides alone it was hardly better than predicting no change. Barriers for electrons failed the same check (1.6 eV off, no better than no change), and oxynitrides, the interface's own dipole and the other properties are unchecked.", "properties": {"barrier for holes": {"bar": "missed, with an error in a change of 0.63 eV, where 0.5 was allowed and predicting no change gives 1.03", "least_change_taken_as_resolved": "0.65 eV"}}, "failed": {"barrier for electrons": "an error in a change of 1.63 eV, against a bar of 0.50 and 1.60 for predicting no change"}}, "known_limit": "Against 12 measured cases on GaN and SiC, ten of this method's conduction edges were within about 0.8 eV, as often high as low. MgO's was about 3 eV too low, and that of an oxide of Al and Ti 1.5 eV too high. So a change in the barrier for electrons between insulators was no better than predicting none.", "caveats": ["By our own rule, a cell is partly crystallised if its cations' strongest Bragg peak is over half a perfect crystal's. Glassy ones have 0.15 to 0.4 of it, and some lie between.", "The hybrid's gaps of these glasses can miss those of real films by about 2 eV either way. Silica's is 9.9 eV against a measured 8.9 (Afanas'ev and Stesmans, 2000), and MgO's barriers on GaN are 2.3 eV for holes and 0.1 for electrons, against a measured 1.2 and 2.8 (Supardan and colleagues, 2019)."], "why_null": "On GaN, this method put the conduction edge about 3 eV too low for MgO, and 1.5 eV too high for an oxide of Al and Ti, so it gives no barrier for electrons for insulators like those.", "against_photoemission": "This very pair wasn't compared. In the check's La₂O₃ on GaN, the barrier for holes is 0.97 eV below one group's measured value. In the check's MgO on GaN, the insulator's conduction edge over the channel's valence edge is 2.91 eV below one group's measured value, and the barrier for holes is 1.12 eV above one group's measured value. Nitrogen moves the valence edge, and this design may miss by another amount.", "quench_ps": 13.8, "partly_crystallised": false, "strongest_bragg_peak_of_the_cations": 0.196, "barriers_ev": {"electrons": null, "holes": -1.316}, "r2scan_gap_at_one_k_point_ev": 0.679, "largest_force_left_ev_angstrom": 0.244, "structure_from_learned_potential": {"lattice_angstrom": [[9.567, 5.524, 0.0], [-9.567, 5.524, 0.0], [0.0, 0.0, 48.29]], "sites_fractional": [["Ga", 0.9996, 0.5002, 0.5812], ["Ga", 0.1733, 0.8364, 0.5835], ["Ga", 0.0096, 0.9985, 0.5735], ["Ga", 0.1689, 0.3301, 0.5833], ["Ga", 0.3376, 0.6752, 0.5813], ["Ga", 0.3566, 0.162, 0.5812], ["Ga", 0.5136, 0.4929, 0.5798], ["Ga", 0.6682, 0.8337, 0.5737], ["Ga", 0.5051, 0.0218, 0.5813], ["Ga", 0.6532, 0.3168, 0.5814], ["Ga", 0.8403, 0.6723, 0.5852], ["Ga", 0.8371, 0.1666, 0.5793], ["N", 0.1677, 0.6664, 0.568], ["N", 0.3312, 0.9916, 0.5654], ["N", 0.1797, 0.1673, 0.5701], ["N", 0.3417, 0.5019, 0.5708], ["N", 0.5061, 0.8458, 0.5691], ["N", 0.5012, 0.3316, 0.5643], ["N", 0.6726, 0.6684, 0.5683], ["N", 0.8403, 0.9987, 0.5672], ["N", 0.6777, 0.1681, 0.5652], ["N", 0.8265, 0.497, 0.5708], ["N", 0.0024, 0.8287, 0.5674], ["N", 0.0067, 0.334, 0.5679], ["Ga", 0.1664, 0.6672, 0.5277], ["Ga", 0.3323, 0.9986, 0.5264], ["Ga", 0.1715, 0.1697, 0.5272], ["Ga", 0.3344, 0.5002, 0.5283], ["Ga", 0.4983, 0.8355, 0.5269], ["Ga", 0.5002, 0.3327, 0.5255], ["Ga", 0.6679, 0.6647, 0.5267], ["Ga", 0.8343, 0.0017, 0.5254], ["Ga", 0.6671, 0.167, 0.5261], ["Ga", 0.8315, 0.4988, 0.5287], ["Ga", 0.0005, 0.8298, 0.5268], ["Ga", 0.0013, 0.3344, 0.5274], ["N", 0.0, 0.5, 0.514], ["N", 0.1667, 0.8333, 0.514], ["N", 0.0, 0.0, 0.514], ["N", 0.1667, 0.3333, 0.514], ["N", 0.3333, 0.6667, 0.514], ["N", 0.3333, 0.1667, 0.514], ["N", 0.5, 0.5, 0.514], ["N", 0.6667, 0.8333, 0.514], ["N", 0.5, 0.0, 0.514], ["N", 0.6667, 0.3333, 0.514], ["N", 0.8333, 0.6667, 0.514], ["N", 0.8333, 0.1667, 0.514], ["Ga", 0.0, 0.5, 0.4735], ["Ga", 0.1667, 0.8333, 0.4735], ["Ga", 0.0, 0.0, 0.4735], ["Ga", 0.1667, 0.3333, 0.4735], ["Ga", 0.3333, 0.6667, 0.4735], ["Ga", 0.3333, 0.1667, 0.4735], ["Ga", 0.5, 0.5, 0.4735], ["Ga", 0.6667, 0.8333, 0.4735], ["Ga", 0.5, 0.0, 0.4735], ["Ga", 0.6667, 0.3333, 0.4735], ["Ga", 0.8333, 0.6667, 0.4735], ["Ga", 0.8333, 0.1667, 0.4735], ["N", 0.1667, 0.6667, 0.4602], ["N", 0.3333, 1.0, 0.4602], ["N", 0.1667, 0.1667, 0.4602], ["N", 0.3333, 0.5, 0.4602], ["N", 0.5, 0.8333, 0.4602], ["N", 0.5, 0.3333, 0.4602], ["N", 0.6667, 0.6667, 0.4602], ["N", 0.8333, 1.0, 0.4602], ["N", 0.6667, 0.1667, 0.4602], ["N", 0.8333, 0.5, 0.4602], ["N", 0.0, 0.8333, 0.4602], ["N", 1.0, 0.3333, 0.4602], ["Ga", 0.1667, 0.6667, 0.4197], ["Ga", 0.3333, 1.0, 0.4197], ["Ga", 0.1667, 0.1667, 0.4197], ["Ga", 0.3333, 0.5, 0.4197], ["Ga", 0.5, 0.8333, 0.4197], ["Ga", 0.5, 0.3333, 0.4197], ["Ga", 0.6667, 0.6667, 0.4197], ["Ga", 0.8333, 1.0, 0.4197], ["Ga", 0.6667, 0.1667, 0.4197], ["Ga", 0.8333, 0.5, 0.4197], ["Ga", 0.0, 0.8333, 0.4197], ["Ga", 1.0, 0.3333, 0.4197], ["N", 0.0, 0.5, 0.4064], ["N", 0.1667, 0.8333, 0.4064], ["N", 0.0, 0.0, 0.4064], ["N", 0.1667, 0.3333, 0.4064], ["N", 0.3333, 0.6667, 0.4064], ["N", 0.3333, 0.1667, 0.4064], ["N", 0.5, 0.5, 0.4064], ["N", 0.6667, 0.8333, 0.4064], ["N", 0.5, 0.0, 0.4064], ["N", 0.6667, 0.3333, 0.4064], ["N", 0.8333, 0.6667, 0.4064], ["N", 0.8333, 0.1667, 0.4064], ["Ga", 0.0, 0.5, 0.3659], ["Ga", 0.1667, 0.8333, 0.3659], ["Ga", 0.0, 0.0, 0.3659], ["Ga", 0.1667, 0.3333, 0.3659], ["Ga", 0.3333, 0.6667, 0.3659], ["Ga", 0.3333, 0.1667, 0.3659], ["Ga", 0.5, 0.5, 0.3659], ["Ga", 0.6667, 0.8333, 0.3659], ["Ga", 0.5, 0.0, 0.3659], ["Ga", 0.6667, 0.3333, 0.3659], ["Ga", 0.8333, 0.6667, 0.3659], ["Ga", 0.8333, 0.1667, 0.3659], ["N", 0.1667, 0.6667, 0.3526], ["N", 0.3333, 1.0, 0.3526], ["N", 0.1667, 0.1667, 0.3526], ["N", 0.3333, 0.5, 0.3526], ["N", 0.5, 0.8333, 0.3526], ["N", 0.5, 0.3333, 0.3526], ["N", 0.6667, 0.6667, 0.3526], ["N", 0.8333, 1.0, 0.3526], ["N", 0.6667, 0.1667, 0.3526], ["N", 0.8333, 0.5, 0.3526], ["N", 0.0, 0.8333, 0.3526], ["N", 1.0, 0.3333, 0.3526], ["H", 0.3333, 1.0, 0.3315], ["H", 0.1667, 0.1667, 0.3315], ["H", 0.3333, 0.5, 0.3315], ["H", 0.5, 0.8333, 0.3315], ["H", 0.6667, 0.6667, 0.3315], ["H", 0.6667, 0.1667, 0.3315], ["H", 0.8333, 0.5, 0.3315], ["H", 0.0, 0.8333, 0.3315], ["H", 1.0, 0.3333, 0.3315], ["Ga", 0.9941, 0.4959, 0.0003], ["Ga", 0.1673, 0.8281, 0.9985], ["Ga", 0.9939, 0.9928, 0.9997], ["Ga", 0.1697, 0.3336, 0.0099], ["Ga", 0.3358, 0.6627, 0.0024], ["Ga", 0.3293, 0.1601, 0.9961], ["Ga", 0.5077, 0.5017, 0.9996], ["Ga", 0.6679, 0.8363, 0.0002], ["Ga", 0.4939, 0.9918, 0.9948], ["Ga", 0.6643, 0.3256, 0.0073], ["Ga", 0.8357, 0.6701, 0.0015], ["Ga", 0.8383, 0.1678, 0.9957], ["N", 0.1647, 0.6616, 0.0129], ["N", 0.3317, 0.9966, 0.0118], ["N", 0.166, 0.1632, 0.0134], ["N", 0.3411, 0.4974, 0.015], ["N", 0.4994, 0.8326, 0.0133], ["N", 0.4975, 0.3297, 0.0122], ["N", 0.668, 0.6684, 0.0136], ["N", 0.8325, 0.002, 0.0134], ["N", 0.6668, 0.16, 0.0121], ["N", 0.8296, 0.4973, 0.0139], ["N", 0.0042, 0.8312, 0.0139], ["N", 0.0004, 0.3338, 0.0135], ["Ga", 0.1665, 0.6672, 0.0537], ["Ga", 0.3338, 0.9992, 0.0524], ["Ga", 0.1666, 0.1629, 0.0545], ["Ga", 0.3366, 0.5021, 0.0555], ["Ga", 0.501, 0.8349, 0.0535], ["Ga", 0.4974, 0.3324, 0.054], ["Ga", 0.667, 0.6678, 0.054], ["Ga", 0.8333, 0.0005, 0.0533], ["Ga", 0.6662, 0.1623, 0.0535], ["Ga", 0.834, 0.5012, 0.0549], ["Ga", 0.0016, 0.8337, 0.0539], ["Ga", 0.9968, 0.3326, 0.0546], ["N", 0.0, 0.5, 0.067], ["N", 0.1667, 0.8333, 0.067], ["N", 0.0, 0.0, 0.067], ["N", 0.1667, 0.3333, 0.067], ["N", 0.3333, 0.6667, 0.067], ["N", 0.3333, 0.1667, 0.067], ["N", 0.5, 0.5, 0.067], ["N", 0.6667, 0.8333, 0.067], ["N", 0.5, 0.0, 0.067], ["N", 0.6667, 0.3333, 0.067], ["N", 0.8333, 0.6667, 0.067], ["N", 0.8333, 0.1667, 0.067], ["Ga", 0.0, 0.5, 0.1076], ["Ga", 0.1667, 0.8333, 0.1076], ["Ga", 0.0, 0.0, 0.1076], ["Ga", 0.1667, 0.3333, 0.1076], ["Ga", 0.3333, 0.6667, 0.1076], ["Ga", 0.3333, 0.1667, 0.1076], ["Ga", 0.5, 0.5, 0.1076], ["Ga", 0.6667, 0.8333, 0.1076], ["Ga", 0.5, 0.0, 0.1076], ["Ga", 0.6667, 0.3333, 0.1076], ["Ga", 0.8333, 0.6667, 0.1076], ["Ga", 0.8333, 0.1667, 0.1076], ["N", 0.1667, 0.6667, 0.1208], ["N", 0.3333, 1.0, 0.1208], ["N", 0.1667, 0.1667, 0.1208], ["N", 0.3333, 0.5, 0.1208], ["N", 0.5, 0.8333, 0.1208], ["N", 0.5, 0.3333, 0.1208], ["N", 0.6667, 0.6667, 0.1208], ["N", 0.8333, 1.0, 0.1208], ["N", 0.6667, 0.1667, 0.1208], ["N", 0.8333, 0.5, 0.1208], ["N", 0.0, 0.8333, 0.1208], ["N", 1.0, 0.3333, 0.1208], ["Ga", 0.1667, 0.6667, 0.1613], ["Ga", 0.3333, 1.0, 0.1613], ["Ga", 0.1667, 0.1667, 0.1613], ["Ga", 0.3333, 0.5, 0.1613], ["Ga", 0.5, 0.8333, 0.1613], ["Ga", 0.5, 0.3333, 0.1613], ["Ga", 0.6667, 0.6667, 0.1613], ["Ga", 0.8333, 1.0, 0.1613], ["Ga", 0.6667, 0.1667, 0.1613], ["Ga", 0.8333, 0.5, 0.1613], ["Ga", 0.0, 0.8333, 0.1613], ["Ga", 1.0, 0.3333, 0.1613], ["N", 0.0, 0.5, 0.1746], ["N", 0.1667, 0.8333, 0.1746], ["N", 0.0, 0.0, 0.1746], ["N", 0.1667, 0.3333, 0.1746], ["N", 0.3333, 0.6667, 0.1746], ["N", 0.3333, 0.1667, 0.1746], ["N", 0.5, 0.5, 0.1746], ["N", 0.6667, 0.8333, 0.1746], ["N", 0.5, 0.0, 0.1746], ["N", 0.6667, 0.3333, 0.1746], ["N", 0.8333, 0.6667, 0.1746], ["N", 0.8333, 0.1667, 0.1746], ["Ga", 0.0, 0.5, 0.2151], ["Ga", 0.1667, 0.8333, 0.2151], ["Ga", 0.0, 0.0, 0.2151], ["Ga", 0.1667, 0.3333, 0.2151], ["Ga", 0.3333, 0.6667, 0.2151], ["Ga", 0.3333, 0.1667, 0.2151], ["Ga", 0.5, 0.5, 0.2151], ["Ga", 0.6667, 0.8333, 0.2151], ["Ga", 0.5, 0.0, 0.2151], ["Ga", 0.6667, 0.3333, 0.2151], ["Ga", 0.8333, 0.6667, 0.2151], ["Ga", 0.8333, 0.1667, 0.2151], ["N", 0.1667, 0.6667, 0.2284], ["N", 0.3333, 1.0, 0.2284], ["N", 0.1667, 0.1667, 0.2284], ["N", 0.3333, 0.5, 0.2284], ["N", 0.5, 0.8333, 0.2284], ["N", 0.5, 0.3333, 0.2284], ["N", 0.6667, 0.6667, 0.2284], ["N", 0.8333, 1.0, 0.2284], ["N", 0.6667, 0.1667, 0.2284], ["N", 0.8333, 0.5, 0.2284], ["N", 0.0, 0.8333, 0.2284], ["N", 1.0, 0.3333, 0.2284], ["H", 0.3333, 1.0, 0.2495], ["H", 0.1667, 0.1667, 0.2495], ["H", 0.3333, 0.5, 0.2495], ["H", 0.5, 0.8333, 0.2495], ["H", 0.6667, 0.6667, 0.2495], ["H", 0.6667, 0.1667, 0.2495], ["H", 0.8333, 0.5, 0.2495], ["H", 0.0, 0.8333, 0.2495], ["H", 1.0, 0.3333, 0.2495], ["Mg", 0.6801, 0.0126, 0.9455], ["O", 0.3733, 0.3054, 0.8467], ["O", 0.6979, 0.4459, 0.6733], ["Mg", 0.1051, 0.0697, 0.7493], ["La", 0.9111, 0.3204, 0.8294], ["Mg", 0.1566, 0.9749, 0.9463], ["O", 0.3018, 0.3321, 0.9109], ["O", 0.8266, 0.1504, 0.6167], ["La", 0.3967, 0.3592, 0.7585], ["O", 0.9208, 0.2793, 0.6707], ["O", 0.4262, 0.8831, 0.7278], ["O", 0.0639, 0.0029, 0.9099], ["La", 0.9464, 0.0057, 0.8076], ["La", 0.9039, 0.0739, 0.8779], ["N", 0.1421, 0.595, 0.9093], ["O", 0.344, 0.0232, 0.8247], ["N", 0.5083, 0.1671, 0.6069], ["Mg", 0.2688, 0.8466, 0.8448], ["Mg", 0.1714, 0.609, 0.9499], ["N", 0.9919, 0.9848, 0.9617], ["O", 0.0291, 0.2858, 0.9032], ["Mg", 0.5858, 0.7741, 0.8778], ["O", 0.3399, 0.7835, 0.8015], ["N", 0.0753, 0.0386, 0.848], ["La", 0.1664, 0.6732, 0.6462], ["O", 0.4891, 0.5586, 0.7286], ["O", 0.9812, 0.502, 0.9621], ["La", 0.0904, 0.2065, 0.9439], ["La", 0.4283, 0.7046, 0.7654], ["La", 0.4544, 0.692, 0.698], ["O", 0.8526, 0.7213, 0.6221], ["Mg", 0.4276, 0.348, 0.9394], ["O", 0.1538, 0.3199, 0.6219], ["Mg", 0.7046, 0.5182, 0.9429], ["N", 0.8626, 0.1899, 0.9572], ["O", 0.6003, 0.3386, 0.9288], ["La", 0.3254, 0.0167, 0.707], ["La", 0.0201, 0.3497, 0.7503], ["La", 0.8283, 0.8318, 0.9309], ["N", 0.6649, 0.8362, 0.7859], ["O", 0.617, 0.4532, 0.7775], ["O", 0.6605, 0.8324, 0.9613], ["La", 0.3629, 0.8457, 0.9121], ["Mg", 0.6544, 0.575, 0.7015], ["La", 0.2542, 0.4876, 0.8868], ["N", 0.8229, 0.7286, 0.7204], ["O", 0.1932, 0.5541, 0.7654], ["O", 0.1595, 0.8025, 0.9581], ["O", 0.4477, 0.0844, 0.9003], ["Mg", 0.6988, 0.584, 0.6445], ["N", 0.179, 0.8639, 0.6213], ["O", 0.9318, 0.4673, 0.7927], ["O", 0.1658, 0.2535, 0.729], ["Mg", 0.493, 0.6652, 0.9474], ["Mg", 0.7663, 0.049, 0.7665], ["O", 0.9031, 0.992, 0.749], ["O", 0.1727, 0.8545, 0.8807], ["La", 0.0047, 0.6985, 0.7265], ["O", 0.7766, 0.5413, 0.8384], ["N", 0.493, 0.9847, 0.9562], ["O", 0.4615, 0.6851, 0.9093], ["O", 0.2509, 0.5239, 0.673], ["Mg", 0.7984, 0.7896, 0.7597], ["Mg", 0.9982, 0.8681, 0.875], ["O", 0.6922, 0.0024, 0.9051], ["La", 0.3479, 0.9958, 0.7774], ["Mg", 0.9341, 0.6297, 0.8127], ["Mg", 0.6119, 0.0365, 0.7166], ["La", 0.5763, 0.9399, 0.8204], ["O", 0.7936, 0.825, 0.881], ["O", 0.841, 0.6692, 0.9636], ["O", 0.5499, 0.4584, 0.6167], ["O", 0.6676, 0.9136, 0.6986], ["O", 0.6116, 0.1436, 0.6816], ["Mg", 0.0451, 0.6477, 0.8801], ["Mg", 0.9835, 0.6602, 0.9408], ["Mg", 0.6068, 0.0852, 0.8811], ["O", 0.773, 0.1708, 0.736], ["O", 0.3254, 0.6178, 0.9658], ["O", 0.467, 0.8835, 0.8655], ["La", 0.1348, 0.2604, 0.6831], ["O", 0.8881, 0.7595, 0.793], ["O", 0.4701, 0.1951, 0.7418], ["O", 0.7508, 0.2864, 0.8748], ["O", 0.9455, 0.0297, 0.6759], ["O", 0.2133, 0.1418, 0.7847], ["O", 0.4999, 0.6161, 0.8507], ["O", 0.5341, 0.5189, 0.9604], ["O", 0.0906, 0.6621, 0.8378], ["La", 0.8741, 0.3472, 0.9212], ["O", 0.2751, 0.1535, 0.6701], ["O", 0.1248, 0.7974, 0.6823], ["N", 0.3185, 0.1634, 0.9574], ["O", 0.3571, 0.6962, 0.6192], ["O", 0.9343, 0.2047, 0.7876], ["La", 0.6665, 0.4446, 0.8767], ["Mg", 0.7947, 0.3384, 0.6914], ["Mg", 0.8417, 0.9164, 0.7101], ["La", 0.7481, 0.0456, 0.6592], ["La", 0.6449, 0.6198, 0.8122], ["Mg", 0.1707, 0.5895, 0.8074], ["O", 0.4107, 0.5169, 0.7927], ["La", 0.3846, 0.5176, 0.6356], ["Mg", 0.484, 0.1442, 0.94], ["O", 0.0025, 0.4966, 0.6192], ["Mg", 0.2593, 0.1405, 0.8235], ["Mg", 0.343, 0.4517, 0.83], ["O", 0.8885, 0.4484, 0.7249], ["O", 0.6054, 0.0936, 0.7844], ["O", 0.1611, 0.4415, 0.8356], ["La", 0.0489, 0.907, 0.6513], ["La", 0.5077, 0.2478, 0.6524], ["N", 0.854, 0.6, 0.9072], ["La", 0.7059, 0.3189, 0.7632], ["La", 0.2779, 0.1333, 0.8828], ["N", 0.5682, 0.6266, 0.6673], ["N", 0.173, 0.9349, 0.7403], ["Mg", 0.9806, 0.3229, 0.6318], ["N", 0.8046, 0.0763, 0.8371]]}, "structure_after_r2scan": {"lattice_angstrom": [[9.567, 5.524, 0.0], [-9.567, 5.524, 0.0], [0.0, 0.0, 48.29]], "sites_fractional": [["Ga", 0.9968, 0.5015, 0.5812], ["Ga", 0.1697, 0.8391, 0.5839], ["Ga", 0.0078, 0.9979, 0.5748], ["Ga", 0.1636, 0.3301, 0.5835], ["Ga", 0.3334, 0.6769, 0.5815], ["Ga", 0.3541, 0.1622, 0.582], ["Ga", 0.508, 0.4925, 0.5803], ["Ga", 0.6669, 0.8341, 0.5745], ["Ga", 0.5028, 0.0224, 0.5819], ["Ga", 0.6501, 0.3165, 0.5819], ["Ga", 0.8354, 0.6721, 0.5853], ["Ga", 0.8343, 0.1671, 0.5796], ["N", 0.1645, 0.6683, 0.568], ["N", 0.3299, 0.993, 0.5656], ["N", 0.1769, 0.168, 0.57], ["N", 0.3374, 0.5028, 0.5708], ["N", 0.5043, 0.8456, 0.5691], ["N", 0.4988, 0.332, 0.5645], ["N", 0.668, 0.6675, 0.568], ["N", 0.8389, 0.9995, 0.5673], ["N", 0.6748, 0.1681, 0.5653], ["N", 0.8234, 0.4972, 0.5706], ["N", 0.9981, 0.828, 0.5672], ["N", 0.003, 0.3348, 0.5677], ["Ga", 0.1658, 0.6675, 0.5279], ["Ga", 0.3323, 0.9988, 0.5268], ["Ga", 0.1713, 0.1696, 0.5277], ["Ga", 0.3338, 0.5003, 0.5288], ["Ga", 0.4983, 0.8358, 0.5273], ["Ga", 0.5, 0.3326, 0.5259], ["Ga", 0.6675, 0.6646, 0.5271], ["Ga", 0.8344, 0.0017, 0.5259], ["Ga", 0.6669, 0.1671, 0.5264], ["Ga", 0.8307, 0.4988, 0.529], ["Ga", 0.0, 0.83, 0.5271], ["Ga", 0.0009, 0.3346, 0.5276], ["N", 0.0, 0.5, 0.514], ["N", 0.1667, 0.8333, 0.514], ["N", 0.0, 0.0, 0.514], ["N", 0.1667, 0.3333, 0.514], ["N", 0.3333, 0.6667, 0.514], ["N", 0.3333, 0.1667, 0.514], ["N", 0.5, 0.5, 0.514], ["N", 0.6667, 0.8333, 0.514], ["N", 0.5, 0.0, 0.514], ["N", 0.6667, 0.3333, 0.514], ["N", 0.8333, 0.6667, 0.514], ["N", 0.8333, 0.1667, 0.514], ["Ga", 0.0, 0.5, 0.4735], ["Ga", 0.1667, 0.8333, 0.4735], ["Ga", 0.0, 0.0, 0.4735], ["Ga", 0.1667, 0.3333, 0.4735], ["Ga", 0.3333, 0.6667, 0.4735], ["Ga", 0.3333, 0.1667, 0.4735], ["Ga", 0.5, 0.5, 0.4735], ["Ga", 0.6667, 0.8333, 0.4735], ["Ga", 0.5, 0.0, 0.4735], ["Ga", 0.6667, 0.3333, 0.4735], ["Ga", 0.8333, 0.6667, 0.4735], ["Ga", 0.8333, 0.1667, 0.4735], ["N", 0.1667, 0.6667, 0.4602], ["N", 0.3333, 1.0, 0.4602], ["N", 0.1667, 0.1667, 0.4602], ["N", 0.3333, 0.5, 0.4602], ["N", 0.5, 0.8333, 0.4602], ["N", 0.5, 0.3333, 0.4602], ["N", 0.6667, 0.6667, 0.4602], ["N", 0.8333, 1.0, 0.4602], ["N", 0.6667, 0.1667, 0.4602], ["N", 0.8333, 0.5, 0.4602], ["N", 0.0, 0.8333, 0.4602], ["N", 1.0, 0.3333, 0.4602], ["Ga", 0.1667, 0.6667, 0.4197], ["Ga", 0.3333, 1.0, 0.4197], ["Ga", 0.1667, 0.1667, 0.4197], ["Ga", 0.3333, 0.5, 0.4197], ["Ga", 0.5, 0.8333, 0.4197], ["Ga", 0.5, 0.3333, 0.4197], ["Ga", 0.6667, 0.6667, 0.4197], ["Ga", 0.8333, 1.0, 0.4197], ["Ga", 0.6667, 0.1667, 0.4197], ["Ga", 0.8333, 0.5, 0.4197], ["Ga", 0.0, 0.8333, 0.4197], ["Ga", 1.0, 0.3333, 0.4197], ["N", 0.0, 0.5, 0.4064], ["N", 0.1667, 0.8333, 0.4064], ["N", 0.0, 0.0, 0.4064], ["N", 0.1667, 0.3333, 0.4064], ["N", 0.3333, 0.6667, 0.4064], ["N", 0.3333, 0.1667, 0.4064], ["N", 0.5, 0.5, 0.4064], ["N", 0.6667, 0.8333, 0.4064], ["N", 0.5, 0.0, 0.4064], ["N", 0.6667, 0.3333, 0.4064], ["N", 0.8333, 0.6667, 0.4064], ["N", 0.8333, 0.1667, 0.4064], ["Ga", 0.0, 0.5, 0.3659], ["Ga", 0.1667, 0.8333, 0.3659], ["Ga", 0.0, 0.0, 0.3659], ["Ga", 0.1667, 0.3333, 0.3659], ["Ga", 0.3333, 0.6667, 0.3659], ["Ga", 0.3333, 0.1667, 0.3659], ["Ga", 0.5, 0.5, 0.3659], ["Ga", 0.6667, 0.8333, 0.3659], ["Ga", 0.5, 0.0, 0.3659], ["Ga", 0.6667, 0.3333, 0.3659], ["Ga", 0.8333, 0.6667, 0.3659], ["Ga", 0.8333, 0.1667, 0.3659], ["N", 0.1667, 0.6667, 0.3526], ["N", 0.3333, 1.0, 0.3526], ["N", 0.1667, 0.1667, 0.3526], ["N", 0.3333, 0.5, 0.3526], ["N", 0.5, 0.8333, 0.3526], ["N", 0.5, 0.3333, 0.3526], ["N", 0.6667, 0.6667, 0.3526], ["N", 0.8333, 1.0, 0.3526], ["N", 0.6667, 0.1667, 0.3526], ["N", 0.8333, 0.5, 0.3526], ["N", 0.0, 0.8333, 0.3526], ["N", 1.0, 0.3333, 0.3526], ["H", 0.3333, 1.0, 0.3315], ["H", 0.1667, 0.1667, 0.3315], ["H", 0.3333, 0.5, 0.3315], ["H", 0.5, 0.8333, 0.3315], ["H", 0.6667, 0.6667, 0.3315], ["H", 0.6667, 0.1667, 0.3315], ["H", 0.8333, 0.5, 0.3315], ["H", 0.0, 0.8333, 0.3315], ["H", 1.0, 0.3333, 0.3315], ["Ga", 0.9949, 0.4981, 0.0004], ["Ga", 0.1662, 0.8313, 0.9985], ["Ga", 0.9934, 0.9941, 0.9995], ["Ga", 0.1693, 0.335, 0.0097], ["Ga", 0.3341, 0.6619, 0.0023], ["Ga", 0.3283, 0.1616, 0.9966], ["Ga", 0.5072, 0.5038, 0.9997], ["Ga", 0.667, 0.8364, 0.9995], ["Ga", 0.4903, 0.991, 0.9944], ["Ga", 0.6637, 0.3274, 0.0044], ["Ga", 0.8367, 0.6726, 0.002], ["Ga", 0.8352, 0.1657, 0.9947], ["N", 0.1651, 0.6642, 0.0131], ["N", 0.3309, 0.9979, 0.0123], ["N", 0.1652, 0.1649, 0.0138], ["N", 0.3408, 0.498, 0.0153], ["N", 0.4983, 0.832, 0.0131], ["N", 0.498, 0.3319, 0.0123], ["N", 0.668, 0.67, 0.0138], ["N", 0.8307, 0.0017, 0.0133], ["N", 0.6652, 0.1615, 0.0115], ["N", 0.8288, 0.4978, 0.0137], ["N", 0.0044, 0.8334, 0.0144], ["N", 0.9991, 0.3336, 0.0132], ["Ga", 0.1665, 0.6678, 0.0534], ["Ga", 0.3336, 0.9993, 0.0523], ["Ga", 0.1666, 0.1632, 0.0542], ["Ga", 0.3366, 0.5021, 0.0554], ["Ga", 0.501, 0.8351, 0.0531], ["Ga", 0.4983, 0.3327, 0.0534], ["Ga", 0.6669, 0.6682, 0.0538], ["Ga", 0.8328, 0.0004, 0.053], ["Ga", 0.666, 0.1632, 0.0526], ["Ga", 0.833, 0.5004, 0.0543], ["Ga", 0.0018, 0.834, 0.0539], ["Ga", 0.9963, 0.3324, 0.0541], ["N", 0.0, 0.5, 0.067], ["N", 0.1667, 0.8333, 0.067], ["N", 0.0, 0.0, 0.067], ["N", 0.1667, 0.3333, 0.067], ["N", 0.3333, 0.6667, 0.067], ["N", 0.3333, 0.1667, 0.067], ["N", 0.5, 0.5, 0.067], ["N", 0.6667, 0.8333, 0.067], ["N", 0.5, 0.0, 0.067], ["N", 0.6667, 0.3333, 0.067], ["N", 0.8333, 0.6667, 0.067], ["N", 0.8333, 0.1667, 0.067], ["Ga", 0.0, 0.5, 0.1076], ["Ga", 0.1667, 0.8333, 0.1076], ["Ga", 0.0, 0.0, 0.1076], ["Ga", 0.1667, 0.3333, 0.1076], ["Ga", 0.3333, 0.6667, 0.1076], ["Ga", 0.3333, 0.1667, 0.1076], ["Ga", 0.5, 0.5, 0.1076], ["Ga", 0.6667, 0.8333, 0.1076], ["Ga", 0.5, 0.0, 0.1076], ["Ga", 0.6667, 0.3333, 0.1076], ["Ga", 0.8333, 0.6667, 0.1076], ["Ga", 0.8333, 0.1667, 0.1076], ["N", 0.1667, 0.6667, 0.1208], ["N", 0.3333, 1.0, 0.1208], ["N", 0.1667, 0.1667, 0.1208], ["N", 0.3333, 0.5, 0.1208], ["N", 0.5, 0.8333, 0.1208], ["N", 0.5, 0.3333, 0.1208], ["N", 0.6667, 0.6667, 0.1208], ["N", 0.8333, 1.0, 0.1208], ["N", 0.6667, 0.1667, 0.1208], ["N", 0.8333, 0.5, 0.1208], ["N", 0.0, 0.8333, 0.1208], ["N", 1.0, 0.3333, 0.1208], ["Ga", 0.1667, 0.6667, 0.1613], ["Ga", 0.3333, 1.0, 0.1613], ["Ga", 0.1667, 0.1667, 0.1613], ["Ga", 0.3333, 0.5, 0.1613], ["Ga", 0.5, 0.8333, 0.1613], ["Ga", 0.5, 0.3333, 0.1613], ["Ga", 0.6667, 0.6667, 0.1613], ["Ga", 0.8333, 1.0, 0.1613], ["Ga", 0.6667, 0.1667, 0.1613], ["Ga", 0.8333, 0.5, 0.1613], ["Ga", 0.0, 0.8333, 0.1613], ["Ga", 1.0, 0.3333, 0.1613], ["N", 0.0, 0.5, 0.1746], ["N", 0.1667, 0.8333, 0.1746], ["N", 0.0, 0.0, 0.1746], ["N", 0.1667, 0.3333, 0.1746], ["N", 0.3333, 0.6667, 0.1746], ["N", 0.3333, 0.1667, 0.1746], ["N", 0.5, 0.5, 0.1746], ["N", 0.6667, 0.8333, 0.1746], ["N", 0.5, 0.0, 0.1746], ["N", 0.6667, 0.3333, 0.1746], ["N", 0.8333, 0.6667, 0.1746], ["N", 0.8333, 0.1667, 0.1746], ["Ga", 0.0, 0.5, 0.2151], ["Ga", 0.1667, 0.8333, 0.2151], ["Ga", 0.0, 0.0, 0.2151], ["Ga", 0.1667, 0.3333, 0.2151], ["Ga", 0.3333, 0.6667, 0.2151], ["Ga", 0.3333, 0.1667, 0.2151], ["Ga", 0.5, 0.5, 0.2151], ["Ga", 0.6667, 0.8333, 0.2151], ["Ga", 0.5, 0.0, 0.2151], ["Ga", 0.6667, 0.3333, 0.2151], ["Ga", 0.8333, 0.6667, 0.2151], ["Ga", 0.8333, 0.1667, 0.2151], ["N", 0.1667, 0.6667, 0.2284], ["N", 0.3333, 1.0, 0.2284], ["N", 0.1667, 0.1667, 0.2284], ["N", 0.3333, 0.5, 0.2284], ["N", 0.5, 0.8333, 0.2284], ["N", 0.5, 0.3333, 0.2284], ["N", 0.6667, 0.6667, 0.2284], ["N", 0.8333, 1.0, 0.2284], ["N", 0.6667, 0.1667, 0.2284], ["N", 0.8333, 0.5, 0.2284], ["N", 0.0, 0.8333, 0.2284], ["N", 1.0, 0.3333, 0.2284], ["H", 0.3333, 1.0, 0.2495], ["H", 0.1667, 0.1667, 0.2495], ["H", 0.3333, 0.5, 0.2495], ["H", 0.5, 0.8333, 0.2495], ["H", 0.6667, 0.6667, 0.2495], ["H", 0.6667, 0.1667, 0.2495], ["H", 0.8333, 0.5, 0.2495], ["H", 0.0, 0.8333, 0.2495], ["H", 1.0, 0.3333, 0.2495], ["Mg", 0.666, 0.0074, 0.9442], ["O", 0.3205, 0.3391, 0.8467], ["O", 0.6739, 0.4452, 0.6739], ["Mg", 0.0645, 0.0733, 0.7504], ["La", 0.8689, 0.3205, 0.8303], ["Mg", 0.1581, 0.9816, 0.9456], ["O", 0.3246, 0.3513, 0.9104], ["O", 0.8227, 0.1523, 0.6168], ["La", 0.3565, 0.3652, 0.7578], ["O", 0.9035, 0.2875, 0.6713], ["O", 0.3977, 0.8819, 0.7247], ["O", 0.0586, 0.0312, 0.9097], ["La", 0.8942, 0.0015, 0.8085], ["La", 0.8844, 0.088, 0.8793], ["N", 0.1336, 0.6139, 0.9098], ["O", 0.2991, 0.057, 0.8298], ["N", 0.5071, 0.1685, 0.6074], ["Mg", 0.2332, 0.8655, 0.8441], ["Mg", 0.1776, 0.6272, 0.9501], ["N", 0.9954, 0.9886, 0.9619], ["O", 0.0339, 0.3013, 0.9041], ["Mg", 0.5819, 0.7952, 0.8789], ["O", 0.2839, 0.8021, 0.8035], ["N", 0.0329, 0.0543, 0.8473], ["La", 0.1518, 0.6826, 0.6465], ["O", 0.4524, 0.5566, 0.7268], ["O", 0.9866, 0.5105, 0.9627], ["La", 0.0923, 0.2124, 0.943], ["La", 0.3762, 0.7152, 0.7649], ["La", 0.4346, 0.7001, 0.6971], ["O", 0.8381, 0.7219, 0.6217], ["Mg", 0.4322, 0.3488, 0.941], ["O", 0.1411, 0.3179, 0.6216], ["Mg", 0.7056, 0.5291, 0.945], ["N", 0.8538, 0.1816, 0.9561], ["O", 0.6204, 0.3381, 0.9401], ["La", 0.2929, 0.0185, 0.7099], ["La", 0.9808, 0.3547, 0.7522], ["La", 0.8306, 0.8402, 0.9307], ["N", 0.615, 0.8334, 0.7847], ["O", 0.5676, 0.4464, 0.7796], ["O", 0.655, 0.8317, 0.9609], ["La", 0.3517, 0.8579, 0.9094], ["Mg", 0.626, 0.5742, 0.702], ["La", 0.2507, 0.4974, 0.8872], ["N", 0.7891, 0.7257, 0.7224], ["O", 0.1395, 0.5768, 0.7645], ["O", 0.1576, 0.809, 0.9589], ["O", 0.4535, 0.125, 0.8998], ["Mg", 0.6833, 0.5864, 0.6449], ["N", 0.1685, 0.8755, 0.6212], ["O", 0.8903, 0.4784, 0.7953], ["O", 0.1242, 0.2586, 0.7302], ["Mg", 0.4847, 0.6666, 0.9465], ["Mg", 0.7199, 0.0471, 0.7668], ["O", 0.863, 0.9905, 0.7507], ["O", 0.152, 0.8736, 0.8826], ["La", 0.975, 0.6993, 0.7282], ["O", 0.7147, 0.5244, 0.84], ["N", 0.4799, 0.9769, 0.9562], ["O", 0.4476, 0.6915, 0.9088], ["O", 0.2287, 0.5291, 0.6713], ["Mg", 0.7524, 0.7857, 0.7607], ["Mg", 0.9803, 0.8813, 0.8708], ["O", 0.6549, 0.9881, 0.9035], ["La", 0.3084, 0.0178, 0.7821], ["Mg", 0.8762, 0.6283, 0.8158], ["Mg", 0.5834, 0.0376, 0.7154], ["La", 0.5304, 0.924, 0.821], ["O", 0.7837, 0.8322, 0.8819], ["O", 0.8459, 0.6796, 0.9645], ["O", 0.5353, 0.4582, 0.6171], ["O", 0.6478, 0.9194, 0.6986], ["O", 0.5922, 0.1471, 0.6809], ["Mg", 0.0265, 0.6607, 0.8815], ["Mg", 0.9835, 0.6658, 0.9404], ["Mg", 0.5982, 0.095, 0.8779], ["O", 0.733, 0.1733, 0.7367], ["O", 0.316, 0.6054, 0.9663], ["O", 0.4257, 0.9046, 0.8645], ["La", 0.1149, 0.2682, 0.6845], ["O", 0.8327, 0.7583, 0.7963], ["O", 0.4331, 0.2016, 0.7427], ["O", 0.7511, 0.3006, 0.8777], ["O", 0.9275, 0.0333, 0.6775], ["O", 0.172, 0.1543, 0.7849], ["O", 0.4628, 0.6569, 0.8478], ["O", 0.5322, 0.5247, 0.9608], ["O", 0.0399, 0.691, 0.8397], ["La", 0.8715, 0.3577, 0.923], ["O", 0.2522, 0.1592, 0.6704], ["O", 0.098, 0.8026, 0.6816], ["N", 0.3169, 0.166, 0.9583], ["O", 0.3449, 0.7026, 0.6191], ["O", 0.8826, 0.2041, 0.7891], ["La", 0.6474, 0.439, 0.8807], ["Mg", 0.7703, 0.3403, 0.6927], ["Mg", 0.8167, 0.9168, 0.7113], ["La", 0.7349, 0.0554, 0.6602], ["La", 0.5908, 0.6121, 0.8128], ["Mg", 0.1103, 0.6079, 0.8071], ["O", 0.3598, 0.5251, 0.7903], ["La", 0.369, 0.5201, 0.6358], ["Mg", 0.4819, 0.1442, 0.9409], ["O", 0.9954, 0.5005, 0.6189], ["Mg", 0.2105, 0.1727, 0.8239], ["Mg", 0.2937, 0.483, 0.8278], ["O", 0.8571, 0.4495, 0.7264], ["O", 0.5582, 0.0935, 0.7861], ["O", 0.1153, 0.4674, 0.8355], ["La", 0.0372, 0.9234, 0.6517], ["La", 0.487, 0.2463, 0.6533], ["N", 0.8369, 0.5995, 0.9093], ["La", 0.6641, 0.3191, 0.7647], ["La", 0.2678, 0.1462, 0.8799], ["N", 0.5495, 0.6294, 0.6667], ["N", 0.1375, 0.9397, 0.7422], ["Mg", 0.9718, 0.328, 0.6326], ["N", 0.7466, 0.0713, 0.842]]}, "definitions": "The barrier for holes is the channel's valence edge less the insulator's, and that for electrons is the insulator's conduction edge less the channel's. By our own rule, the glass's valence edge passes over one filled level for every 20 anions, which in oxides usually puts it 0.2 to 0.7 eV under the highest, and with nitrogen can put it further. Its conduction edge passes over up to as many empty levels that are spread over fewer than ten atoms.", "run_times": ["r²SCAN and HSE06 on the channel's crystal (4 atoms): 11 s on 16 vCPUs (Intel Xeon).", "melt, quench and vibrations of the glass with PET-MAD, 6 runs (107 atoms): 870 to 926 s each on 4 vCPUs (Intel Xeon).", "r²SCAN relaxation of the glass in the DFT code, 6 runs (107 atoms): 137 to 635 s each on 16 vCPUs (AMD EPYC, Intel Xeon).", "levels of the glass in the DFT code, once with HSE06 and twice with dielectric-dependent PBE0, 6 runs (107 atoms): 282 to 725 s each on 16 vCPUs (AMD EPYC, Intel Xeon).", "melt and quench of the insulator on the channel with PET-MAD, 10 runs (287 atoms): 1,239 to 2,143 s each on 16 vCPUs (AMD EPYC).", "r²SCAN relaxation of the stack in the DFT code, 10 runs (377 atoms): 471 to 1,457 s each on 16 vCPUs (AMD EPYC, Intel Xeon)."]}